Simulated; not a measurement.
{"formula": "Ca3Cu3(AsO4)4", "space_group": "C2", "property": "magnetic ground state among collinear orders", "method": {"name": "r²SCAN+U (U = 3 eV on Cu)", "program": "dft", "known_error": "It can choose the wrong order, or give one to a crystal that really has none, and on three antiferromagnets of divalent Cu in our tests, r²SCAN with a U made the strongest coupling 1.3 to 1.9 times the measured one. Its competing phases and elements may have used any of our builds. Put on one zero, their energies agreed within 0.13 meV per atom in nine of ten, but about one magnetic run in fifty ended in another state."}, "notes": ["The moments are spins alone, and a site's is that within a sphere whose radius is about 0.4 of its atom's shortest bond.", "A label such as Cu1 counts that element's sites, in the structure's order.", "In our tests on ten oxides and oxychlorides of divalent Cu, the gap in r²SCAN with a U missed measured ones by 0.4 eV on average, and was from 1.0 too narrow to 0.4 too wide."], "caution": "Some of these results are doubtful; see the notes after them.", "structure": {"cell": {"a": 16.915, "b": 5.089, "c": 9.187, "beta": 117.06}, "sites": [["Ca", "2a", 0, 0, 0], ["Ca", "4c", 0.2298, 0.4942, 0.7057], ["Cu", "2b", 0, 0.5003, 0.5], ["Cu", "4c", 0.1196, 0.018, 0.7948], ["As", "4c", 0.0957, 0.0177, 0.4334], ["As", "4c", 0.158, 0.5068, 0.0359], ["O", "4c", 0.0035, 0.0469, 0.2526], ["O", "4c", 0.0897, 0.228, 0.5756], ["O", "4c", 0.0966, 0.6616, 0.1067], ["O", "4c", 0.0982, 0.7184, 0.5157], ["O", "4c", 0.1433, 0.6146, 0.8505], ["O", "4c", 0.1453, 0.1739, 0.0318], ["O", "4c", 0.1865, 0.0983, 0.4202], ["O", "4c", 0.2358, 0.069, 0.8171]], "relaxed_in": "r²SCAN+U (U = 3 eV on Cu)", "starting_structure": "a calculated one from the Open Quantum Materials Database"}, "values": {"magnetic_order": "ferrimagnetic", "kind_of_order_is_decided_in_this_method": false, "net_moment_μB_per_formula_unit": 1.0, "magnetisation_T": 0.033, "site_moments_μB": {"Cu1": -0.71, "Cu2": 0.73, "O1": 0.05, "O4": -0.05, "O8": 0.06}, "list_of_orders": [{"order": "spins opposed in all of the Cu1–Cu2 pairs at 3.53 Å, none at 3.66 Å, half of the Cu2–Cu2 pairs at 5.00 Å and all at 6.67 Å", "energy_meV_per_magnetic_atom": -4.9}, {"order": "the ground state's order (spins opposed in all of the Cu1–Cu2 pairs at 3.53 Å, all at 3.66 Å, none of the Cu2–Cu2 pairs at 5.00 Å and none at 6.67 Å)", "energy_meV_per_magnetic_atom": -4.5}, {"order": "spins opposed in all of the Cu1–Cu2 pairs at 3.53 Å, all at 3.66 Å, none of the Cu2–Cu2 pairs at 5.00 Å and all at 6.67 Å", "energy_meV_per_magnetic_atom": -4.5}, {"order": "parallel spins", "energy_meV_per_magnetic_atom": 0}]}, "ground_state": {"method": "r²SCAN+U", "program": "dft", "energy_above_hull_meV_per_atom": 21}, "notes_on_the_results": {"notes": ["By their coarse meshes of k-points, the list's energies can be several meV off.", "The crystal lies 21 meV per atom above another structure of this formula, a measured one (COD 2002708) in space group P2_1/c.", "The magnetic order is undecided, since the lowest states are too close to rank with confidence. One of them has opposed spins and no net moment, and the values are for another. Spins are opposed in all of the Cu1–Cu2 pairs at 3.53 Å and in all at 3.66 Å.", "No state is clearly lower than this one, of those found from 12 collinear starts. The list's distances and energies, per Cu, are from rougher runs with fewer k-points, on the structure relaxed from parallel spins. With the full k-points, and relaxed only where that promised a gain, this state lies 4.5 meV per Cu below parallel spins. Relaxing this order promised next to no gain, so its structure is the one to which the parallel start relaxed. The gap depends on the order: in r²SCAN+U and on the same k-points, another state, with opposed spins and no net moment, has a gap that is 0.06 eV wider. The list leaves out further states, from −4.5 up.", "The electrons with a U may settle in several states, and this is the lowest that a search found in this cell."]}}